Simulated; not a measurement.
{"formula": "Lu3InN", "space_group": "Pm-3m", "property": "electron–phonon coupling and superconductivity", "method": {"name": "Harmonic phonons and their coupling to the electrons by linear response in r²SCAN, without spin–orbit coupling, and then the isotropic Eliashberg equations, with an assumed μ* of 0.13, the conventional value (arXiv:cond-mat/9604124), which we take at the phonons' root mean square energy", "program": "dft", "known_error": "In our tests on 39 superconductors it gave 0.3 to 5.5 times the measured transition temperature, and typically 1.3 times, on 20 its λ was typically 1.5 times the value inferred from experiment, and a few metals that hardly superconduct, or don't, got transitions of up to 12 K."}, "notes": ["The mesh of phonons stands for a supercell 14 Å wide. The electrons' smearing of 0.4 eV, with which the phonons were calculated, can hide a weak charge-density wave. For the sums over the Fermi surface, the phonons and their coupling were interpolated onto a much denser mesh.", "A transition temperature of zero means that none was found down to 0.1 K."], "caution": "Some of these results are doubtful; see the notes after them.", "structure": {"cell": {"a": 4.656}, "sites": [["Lu", "3c", 0, 0.5, 0.5], ["In", "1a", 0, 0, 0], ["N", "1b", 0.5, 0.5, 0.5]], "relaxed_in": "r²SCAN", "starting_structure": "a measured one from the Crystallography Open Database"}, "values": {"electron_phonon_coupling_lambda": 0.22, "lambda_by_the_element_that_moves": {"Lu": 0.14, "In": 0.04, "N": 0.04}, "three_lowest_branches_share_of_lambda_percent": 16, "most_strongly_coupled_share_of_the_zone_that_gives_half_of_lambda_percent": 43, "superconducting_temperature_K": 0.0, "superconducting_temperature_at_other_mu_star_K": {"0.10": 0, "0.16": 0}, "superconducting_temperature_anisotropic_K": 0.0, "sommerfeld_coefficient_with_phonon_enhancement_mJ_per_K2_per_mol_of_formula_units": 5.3, "states_of_both_spins_at_fermi_level_per_eV_per_atom": 0.37, "plasma_energy_eV": 3.4, "root_mean_square_fermi_speed_1e6_m_per_s": 0.49, "coupling_weighted_logarithmic_mean_phonon_energy_meV": 17, "coupling_weighted_root_mean_square_phonon_energy_meV": 26, "lambda_times_mean_square_phonon_energy_meV2": 150, "phonon_energy_below_which_half_of_lambda_lies_meV": 15, "highest_phonon_energy_meV": 60}, "ground_state": {"method": "r²SCAN", "program": "dft", "energy_above_hull_meV_per_atom": 0, "magnetic_order": "none"}, "notes_on_the_results": {"notes": ["With an eighth of the points on the mesh for the Fermi surface, λ comes out within 1%. The full mesh's density of states is within 3% of the converged one. The phonons' own mesh wasn't refined. The phonons were calculated directly at none of the wavevectors that would double the primitive cell, so an instability there could be missed."]}, "run_times": {"this_property": ["r²SCAN single point, 2 runs (5 atoms): 3 s (5×5×5 k-mesh) and 4 s (864 k-points) on 4 vCPUs.", "r²SCAN relaxation (5 atoms, 500 k-points, 2 steps): 9 s on 4 vCPUs (Intel Xeon Platinum 8488C).", "r²SCAN DFPT electron–phonon coupling with its ground state, Boltzmann resistivity and Eliashberg equations (5 atoms, 6×6×6 k-mesh, 3×3×3 q-mesh, 18×18×18 fine k- and q-mesh): 2.6 min on 16 vCPUs (AMD EPYC).", "Together these used 42 vCPU-minutes."]}}